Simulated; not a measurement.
{"formula": "CuFeIrS4", "space_group": "Imma", "property": "Mössbauer parameters", "of": {"nucleus": "193Ir"}, "method": {"name": "r²SCAN", "program": "dft", "known_error": "These runs use the DFT code's usual PAW data, as the ground state did."}, "notes": ["The hyperfine field rests on the calculated magnetic order, leaves out its orbital and dipolar parts, which can be as large, and isn't given as a value. It has hardly been tested at this nucleus, and may be several times off.", "Spin–orbit coupling is left out, which can move the gradients at and beside Ir. In our tests it moved some heavy elements' by next to nothing, and Bi's in Bi₂Se₃ by over half.", "The gradients are those of the magnetic state, whose order, uneven filling of the orbitals or slight distortion can give a site a gradient or an asymmetry that the structure's symmetry forbids.", "The remaining notes are on the crystal's structure and ground state.", "Without a U, r²SCAN can turn an insulating sulfide or selenide with moments into a metal, as r²SCAN did GaV₄S₈ in our tests, though most such metals had no gap in HSE06 either.", "r²SCAN can give a metal moments that are too large, or that the real one lacks, and can choose the wrong order."], "values": {"sites": {"Ir": {"isomer_shift_mm_per_s": -0.53, "quadrupole_splitting_mm_per_s": -1.63, "Vzz_1e21_V_per_m2": -10.5, "asymmetry": 0.17, "Vzz_axis": "at 43° to its shortest bond (to S)", "contact_hyperfine_field_T": null}}}, "structure": {"cell": {"a": 6.739, "b": 7.034, "c": 9.733}, "sites": [["Cu", "4e", 0, 0.25, 0.6297], ["Fe", "4c", 0.25, 0.25, 0.25], ["Ir", "4a", 0, 0, 0], ["S", "8h", 0, 0.0207, 0.2422], ["S", "8i", 0.2331, 0.25, 0.0114]], "relaxed_in": "r²SCAN", "starting_structure": "a calculated one, made by putting other elements into a structure from the Materials Project or the Crystallography Open Database and relaxing it with the learned potential PET-OMat"}, "ground_state": {"method": "r²SCAN", "program": "dft", "energy_above_hull_meV_per_atom": 57, "magnetic_order": "antiferromagnetic"}, "notes_on_the_results": {"notes": ["The parameters are for atoms at rest. Velocities are for the γ ray of 73 keV. The splitting has the sign of eQVzz, for the ground level's tabulated quadrupole moment Q of +751 mb (Stone, IAEA, INDC(NDS)-0833, 2021).", "At Ir the calculation gives a contact hyperfine field of zero.", "By Löwdin's projections in the DFT code, Ir's d orbitals hold 7.82 electrons, and dxy + dx²−y² − (dxz + dyz)/2 − dz² is −0.04, with z along the axis of Vzz. These counts move charge from anions to cations, so they compare only between sites with like neighbours, and to about 0.03 electron. A positive imbalance makes Vzz more positive, but uneven p orbitals, which aren't counted, often outweigh it.", "The isomer shift is against Ir metal, from the density at the nucleus by a straight line that is fitted to the measured shifts of 7 sites. So few sites make the known error itself unsure, and five of them are complex ions, which we calculated in salts of our own choice."]}, "run_times": {"this_property": ["r²SCAN single point with electric field gradients (28 atoms, 240 k-points, spin-polarised): 2.0 min on 16 vCPUs (Intel Xeon).", "r²SCAN single point with electric field gradients on a coarser k-mesh as a check (28 atoms, 120 k-points, spin-polarised): 2.3 min on 16 vCPUs (Intel Xeon).", "r²SCAN single point (28 atoms, 192 k-points, spin-polarised): 97 s on 16 vCPUs (AMD EPYC).", "Together these used 95 vCPU-minutes."]}}